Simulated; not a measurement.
{"formula": "Sr2CuO2Br", "space_group": "R-3m", "property": "point defect", "of": {"defect": "O on Br's site"}, "method": {"name": "r²SCAN supercell at one k-point, searched from several starting structures in PBEsol, corrected for its size, and set against HSE06's band edges", "program": "VASP 6.6.1, with our DFT code for the band edges and the permittivity, and pydefect 0.10.1 for the correction", "known_error": "This sort of defect wasn't checked systematically, but donors' levels deeper than 0.1 eV were 0.4 eV from measured ones on average, and anion vacancies' 0.6 eV, and localised holes were up to 0.8 eV too deep; formation energies were 0.5 eV off for Schottky and Frenkel pairs, nearly all in halides, and a like calculation of neutral oxygen vacancies was 0.8 eV off."}, "notes": ["Charges from +1 to −1 were calculated, in a supercell of 48 atoms whose images lie 10.7 Å apart. There, at one mean-value k-point, away from Γ, VASP relaxed eight defect structures with PBEsol, and then, with r²SCAN, the best at each charge that the defect held. A relaxation stops, often at its first step in the second functional, once it is predicted to gain under 4 meV more in the first or 8 meV in the second, and that gain is counted. One that runs out of steps may have up to 50 meV left. The size correction (after Kumagai and Oba) uses a static permittivity of 7.4.", "The remaining notes are on the crystal's structure and ground state.", "r²SCAN puts Cu's and Ag's filled d levels too high, so such a compound's gap is typically 0.8 to 1.5 eV too narrow, and can close."], "caution": "Some of these results are doubtful; see the notes after them.", "values": {"host_band_gap_eV": 4.18, "stable_charges": [0, -1], "further_charges_may_be_stable": true, "transition_levels": [{"charges": "0/-1", "above_valence_band_eV": 1.18, "below_conduction_band_eV": 3.0, "kind": "hole localised at the defect"}], "formation_energy_with_fermi_level_at_valence_band_top_eV": {"0": 2.54, "-1": 3.72}, "formation_energy_with_fermi_level_in_mid_gap_eV": 1.63, "growth_for_these_energies": {"favours_the_defect": "most", "chemical_potentials_from_elements_at_0_K_eV": {"O": -1.82, "Br": -1.62}, "in_equilibrium_with": ["solid Sr₂CuO₃ from the Materials Project"]}, "opposite_growth": {"chemical_potentials_from_elements_at_0_K_eV": {"O": -2.06, "Br": -1.79}, "in_equilibrium_with": ["elemental Cu", "solid SrO from the Materials Project", "solid Sr₄OBr₆ from the Materials Project"], "adds_to_formation_energy_eV": 0.06}, "unpaired_electrons": {"0": 1, "-1": 0}, "capture_of_a_carrier": {"charge_before": 0, "captures": "electron", "zero_phonon_line_eV": 3.0, "relaxation_energy_eV": 0.69, "mean_phonon_energy_meV": 49, "huang_rhys_factor": null, "classical_barrier_to_nonradiative_capture_eV": 1.95, "emission_peak_if_radiative_eV": 2.32, "emission_width_at_300_K_eV": 0.5}}, "structure": {"cell": {"a": 4.043, "c": 28.322}, "sites": [["Sr", "6c", 0, 0, 0.2475], ["Cu", "3a", 0, 0, 0], ["O", "6c", 0, 0, 0.0633], ["Br", "3b", 0, 0, 0.5]], "relaxed_in": "r²SCAN", "starting_structure": "a measured one from the Crystallography Open Database"}, "ground_state": {"method": "r²SCAN", "program": "our DFT code", "energy_above_hull_meV_per_atom": 0, "magnetic_order": "none"}, "notes_on_the_results": {"notes": ["Aligned by the mean electrostatic potential, HSE06's valence-band top lies 1.10 eV below r²SCAN's, and its conduction-band bottom 0.23 eV above r²SCAN's, whose gap is 2.85 eV with the supercell's settings. Unless it is said below, a deep level stays put while those edges move, so its depth changes by that edge's shift.", "At the level (0/−1) the hole is localised on a single Cu (one with 2 O neighbours). Its energy is taken from the orbital that it empties, in the distorted cell with that orbital filled, since r²SCAN would spread it out, and moves with the valence-band top from r²SCAN to HSE06. It isn't known whether the defect can turn positive, since no starting structure put a second hole into the first one's distortion.", "At a charge of −1, it has 5 Sr at 2.56 to 3.40 Å and 5 O at 3.36 to 3.77 Å, where Br had 6 Sr at 3.27 Å and 6 O at 3.74 Å (of which 1 Sr is now 3.47 Å away and 1 O is now 4.17 Å away), and lies 0.4 Å off the site. At a charge of 0 the defect has the localised hole. 70% of its orbital is on one Cu, with 27% in all on two O nearby. The Cu's 2 bonds to O, of 1.81 Å, shorten by 0.07 Å. Farther out, one O at 5.35 Å moves most, by 0.86 Å.", "At a charge of 0 the defect can capture an electron from the conduction-band bottom, which frees 3.00 eV. The atoms then move, by 9.6 amu^½ Å in mass-weighted distance, and give 0.69 eV to phonons, so the emission peaks at 2.32 eV. Of that relaxation, 0.26 eV is the correction for the cell's size, mostly for the ions' polarisation beyond it. The motion and its forces are only those within the cell. By the forces that set off that motion, the phonons' mean energy is 49 meV, and so the Huang–Rhys factor is 14. That makes the band 0.43 eV wide at half its height in the cold, and 0.50 eV at 300 K. The two states' parabolas cross 1.9 eV up, which is the classical barrier to capture without light. Any error in HSE06's gap passes into these energies. Stiff modes rule the phonons' mean energy, and far softer ones the atoms' motion, so that Huang–Rhys factor can't be trusted. In our tests in GaN, this method's emission peaks were 0.15 to 0.9 eV too low.", "By this method a hole also traps itself in the perfect crystal, by 0.50 eV, so no more than the rest of its depth binds it to the defect.", "Br₂ and O₂ are taken as no richer than at 1000 K and 1 bar, and all else is at 0 K. With the Fermi level less than 0.46 eV below the conduction-band bottom its energy is below zero, so it would form until it had pushed the Fermi level back.", "Only the nearest neighbours are listed, so longer bonds may be left out. HSE06 often makes so wide a gap too narrow, by a few tenths of an eV or, in the widest, by over 2 eV, so levels may lie further from one edge or both than is given, and one just inside the true gap may be missed. The edges' error also passes into the formation energies of charged states, and of those with a shallow or localised carrier."]}, "run_times": {"this_property": ["Our DFT code, r²SCAN single point (6 atoms, 100 k-points): 4 s on 4 vCPUs (AMD EPYC).", "Our DFT code, HSE06 single point with band energies (6 atoms, 100 k-points, bands at 1 k-point): 21 s on 16 vCPUs (AMD EPYC).", "Our DFT code, r²SCAN single point with band energies (6 atoms, 144 k-points, bands at 4 k-points): 4 s on 4 vCPUs (AMD EPYC).", "Our DFT code, r²SCAN DFPT Γ-point phonons, permittivity and Born charges with their ground state (6 atoms, 121 k-points, further k-points of its own for the field's response): 15 s on 16 vCPUs (AMD EPYC).", "pydefect, finite-size charge corrections, 20 runs: 2 to 4 s each on 4 vCPUs (AMD EPYC), summing to 55 s.", "Its runs, timed or not, include those on the perfect crystal, and any on an element, but not those behind its hull of competing phases."]}}